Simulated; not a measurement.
{"formula": "Er2Be2GeO7", "space_group": "P-42_1m", "property": "barrier to an ion's migration", "of": {"ion": "Be", "charge": 2, "mechanism": "interstitial", "path": "the easiest"}, "method": {"name": "a search for hops in the learned potential PET-OMat, which gave no path to be calculated in r²SCAN", "program": "UPET 0.3.1 and ASE 3.30", "known_error": "For insulators' own interstitials we have compared only four barriers with measurements, and plain r²SCAN was 0.2 to 0.4 eV too low for F in three fluorites, and 0.06 for Ag in AgBr."}, "notes": ["Within one search, any second potential only recalculates the energies, with no atom moved, and its figures aren't given here.", "The remaining notes are on the crystal's structure and ground state.", "Er is calculated as trivalent, with its 4f electrons held in the core, so their moment and levels are left out. Its PAW file is pslibrary's, regenerated with an added f projector that was set by agreement with VASP.", "The gap in r²SCAN is usually too narrow, but the 4f levels that are left out, above all Pr's and Tb's, can really lie inside a wide gap, and make the real one narrower still."], "structure": {"cell": {"a": 7.332, "c": 4.75}, "sites": [["Er", "4e", 0.1578, 0.6578, 0.4939], ["Be", "4e", 0.3643, 0.8643, 0.0498], ["Ge", "2a", 0, 0, 0], ["O", "2c", 0, 0.5, 0.8104], ["O", "4e", 0.3577, 0.8577, 0.7177], ["O", "8f", 0.0822, 0.1706, 0.78]], "relaxed_in": "r²SCAN", "starting_structure": "a measured one from the Crystallography Open Database"}, "values": {"barrier_eV": null}, "ground_state": {"method": "r²SCAN", "program": "our DFT code", "energy_above_hull_meV_per_atom": 0, "magnetic_order_without_4f_moments": "none"}, "notes_on_the_results": {"notes": ["No barrier is given, since in the learned potential PET-OMat the atoms round the interstitial rearrange too far for it to be followed from site to site. That rests on structures that the potential relaxed and DFT didn't."]}, "run_times": {"this_property": ["The learned potential PET-OMat, relaxations and nudged elastic bands for an interstitial's hops, unfinished (49 atoms): 1.7 min on 16 vCPUs (AMD EPYC)."]}}